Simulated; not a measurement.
{"formula": "Rb4Ge(P2Se6)2", "space_group": "Pca2_1", "property": "formation and cohesive energy", "units": {"formation energy": "eV per atom", "cohesive energy": "eV per atom"}, "notes": ["These energies are for 0 K, without zero-point motion, and without spin–orbit coupling unless their method names it.", "The starting structure is a measured one from the Crystallography Open Database, with 84 atoms in the primitive cell.", "A method without structure_from relaxed the crystal itself. Its time sums all of its runs on this crystal, with any search of magnetic orders. A method with structure_from starts from that ground state, whose runs its time leaves out, and so does one with relaxed_again_from, which then relaxes the crystal by its own method. Runs on elements and free atoms, which many crystals share, are mostly left out too. Machines differ, so like runs' times can differ severalfold. K-points are counted before symmetry."], "caution": "Some of these results are doubtful; see the notes after them.", "calculated": {"the local density approximation": [{"method": "LDA", "program": "our DFT code", "notes": ["Its PAW files were made for PBE, and in tests two programs' LDA formation energies typically differed by 0.01 eV per atom, and by 0.02 in oxides."], "values": {"formation energy": -0.532}, "vCPU_hours": 7.0, "longest_run": "Our DFT code, LDA single point with band energies (84 atoms, 6 k-points, bands at 31 k-points): 7.9 min on 16 vCPUs (Intel Xeon)"}], "GGAs": [{"method": "AM05", "program": "VASP 6.6.1", "caution": "Some of these results are doubtful; see the notes after them.", "values": {"formation energy": -0.556}}, {"method": "BLYP", "program": "our DFT code", "caution": "Some of these results are doubtful; see the notes after them.", "values": {"formation energy": -0.56}, "vCPU_hours": 6.3, "longest_run": "Our DFT code, BLYP single point with band energies (84 atoms, 4 k-points, bands at 12 k-points): 4.7 min on 16 vCPUs (Intel Xeon)"}, {"method": "PBE", "program": "VASP 6.6.1", "values": {"formation energy": -0.559}}, {"method": "PBE", "program": "our DFT code", "values": {"formation energy": -0.561}, "vCPU_hours": 6.5, "longest_run": "Our DFT code, PBE relaxation (84 atoms, 6 k-points, 9 steps): 12 min on 16 vCPUs (Intel Xeon)"}, {"method": "PBEsol", "program": "our DFT code", "values": {"formation energy": -0.535}, "vCPU_hours": 9.3, "longest_run": "Our DFT code, PBEsol single point with band energies (84 atoms, 6 k-points, bands at 49 k-points): 23 min on 16 vCPUs (Intel Xeon)"}, {"method": "PBEsol", "program": "VASP 6.6.1", "values": {"formation energy": -0.531}}, {"method": "revPBE", "program": "our DFT code", "caution": "Some of these results are doubtful; see the notes after them.", "values": {"formation energy": -0.546}, "vCPU_hours": 3.6, "longest_run": "Our DFT code, revPBE relaxation (84 atoms, 6 k-points, 11 steps): 3.0 min on 16 vCPUs (AMD EPYC)"}, {"method": "RPBE", "program": "our DFT code", "caution": "Some of these results are doubtful; see the notes after them.", "values": {"formation energy": -0.543}, "vCPU_hours": 5.0, "longest_run": "Our DFT code, RPBE relaxation (84 atoms, 4 k-points, 8 steps): 4.4 min on 16 vCPUs (Intel Xeon)"}], "GGAs with dispersion forces": [{"method": "BEEF-vdW", "program": "VASP 6.6.1", "values": {"formation energy": -0.572}}, {"method": "optB86b-vdW", "program": "VASP 6.6.1", "values": {"formation energy": -0.546}}, {"method": "optB88-vdW", "program": "VASP 6.6.1", "values": {"formation energy": -0.557}}, {"method": "PBE+D3", "program": "our DFT code", "values": {"formation energy": -0.542}, "vCPU_hours": 6.4, "longest_run": "Our DFT code, PBE+D3 single point with band energies (84 atoms, 6 k-points, bands at 22 k-points): 7.7 min on 16 vCPUs (Intel Xeon)"}, {"method": "rev-vdW-DF2", "program": "VASP 6.6.1", "values": {"formation energy": -0.534}}, {"method": "revPBE+D3", "program": "our DFT code", "values": {"formation energy": -0.523}, "vCPU_hours": 4.1, "longest_run": "Our DFT code, revPBE+D3 single point with band energies (84 atoms, 6 k-points, bands at 49 k-points): 5.3 min on 16 vCPUs (Intel Xeon)"}, {"method": "rVV10", "program": "VASP 6.6.1", "values": {"formation energy": -0.521}}, {"method": "vdW-DF-cx", "program": "VASP 6.6.1", "values": {"formation energy": -0.535}}, {"method": "vdW-DF2", "program": "VASP 6.6.1", "values": {"formation energy": -0.541}}, {"method": "vdW-DF3-opt2", "program": "VASP 6.6.1", "values": {"formation energy": -0.529}}], "meta-GGAs": [{"method": "LAK", "program": "VASP 6.6.1", "values": {"formation energy": -0.644}}, {"method": "MS2", "program": "VASP 6.6.1", "values": {"formation energy": -0.592}}, {"method": "r²SCAN", "program": "our DFT code", "values": {"formation energy": -0.668, "cohesive energy": 3.08}, "vCPU_hours": 8.3, "longest_run": "Our DFT code, r²SCAN single point with band energies (84 atoms, 6 k-points, bands at 49 k-points): 6.7 min on 16 vCPUs (AMD EPYC)"}, {"method": "r²SCAN", "program": "VASP 6.6.1", "values": {"formation energy": -0.666, "cohesive energy": 3.09}}, {"method": "r²SCAN+D3", "program": "our DFT code", "values": {"formation energy": -0.665}, "vCPU_hours": 6.4, "longest_run": "Our DFT code, r²SCAN+D3 relaxation (84 atoms, 6 k-points, 8 steps): 9.6 min on 16 vCPUs (Intel Xeon)"}, {"method": "r²SCAN+D4", "program": "our DFT code", "values": {"formation energy": -0.648}, "vCPU_hours": 5.3, "longest_run": "Our DFT code, r²SCAN+D4 single point with band energies (84 atoms, 6 k-points, bands at 49 k-points): 5.2 min on 16 vCPUs (AMD EPYC)"}, {"method": "r²SCAN+rVV10", "program": "our DFT code", "values": {"formation energy": -0.659, "cohesive energy": 3.23}, "vCPU_hours": 9.3, "longest_run": "Our DFT code, r²SCAN+rVV10 single point (84 atoms, 6 k-points, spin-polarised): 10 min on 16 vCPUs (Intel Xeon)"}], "hybrid functionals": [{"method": "B3LYP", "program": "our DFT code", "caution": "Some of these results are doubtful; see the notes after them.", "values": {"formation energy": -0.633}, "vCPU_hours": 30, "longest_run": "Our DFT code, B3LYP single point with band energies (84 atoms, 4 k-points, bands at 2 k-points): 27 min on 32 vCPUs (Intel Xeon)"}, {"method": "HSE06", "program": "our DFT code", "values": {"formation energy": -0.63}, "vCPU_hours": 19, "longest_run": "Our DFT code, r²SCAN single point with band energies (84 atoms, 6 k-points, bands at 28 k-points): 11 min on 16 vCPUs (Intel Xeon)"}, {"method": "HSE06+D3", "program": "our DFT code", "values": {"formation energy": -0.643}, "vCPU_hours": 29, "longest_run": "Our DFT code, HSE06 single point with band energies (84 atoms, 4 k-points, bands at 3 k-points): 27 min on 32 vCPUs (Intel Xeon)"}, {"method": "HSEsol", "program": "our DFT code", "values": {"formation energy": -0.628}, "vCPU_hours": 128, "longest_run": "Our DFT code, HSEsol relaxation (84 atoms, 2 k-points, 9 steps): 2.3 h on 32 vCPUs (Intel Xeon)"}, {"method": "PBE0", "program": "our DFT code", "values": {"formation energy": -0.638}, "vCPU_hours": 26, "longest_run": "Our DFT code, PBE0 single point with band energies (84 atoms, 4 k-points, bands at 3 k-points): 24 min on 32 vCPUs (AMD EPYC)"}, {"method": "r²SCAN0", "program": "our DFT code", "values": {"formation energy": -0.706}, "vCPU_hours": 21, "longest_run": "Our DFT code, r²SCAN0 single point with band energies (84 atoms, 4 k-points, bands at 3 k-points): 18 min on 32 vCPUs (Intel Xeon)"}, {"method": "r²SCANh", "program": "our DFT code", "values": {"formation energy": -0.685}, "vCPU_hours": 20, "longest_run": "Our DFT code, r²SCANh single point with band energies (84 atoms, 4 k-points, bands at 3 k-points): 16 min on 32 vCPUs (Intel Xeon)"}]}, "without_a_value": [{"methods": ["HSE06 in VASP"], "why": "Our set-up doesn't run it: That cell is over our size limit for HSE06, which counts the cell's volume and its electrons."}, {"methods": ["r²SCAN in ABINIT"], "why": "It gave no result. The electrons did not reach self-consistency."}, {"methods": ["SCAN in VASP"], "why": "Our set-up doesn't run it."}, {"methods": ["revTPSS in VASP"], "why": "It gave no result. It was stopped before it finished."}, {"methods": ["r²SCAN-L in VASP"], "why": "Our set-up doesn't run it."}, {"methods": ["OFR2 in VASP"], "why": "Our set-up doesn't run it."}], "notes_on_the_results": {"notes_on_several_methods": [{"methods": "all", "note": "Its formation energy is from bcc Rb (space group Im-3m), Ge (space group Fd-3m), black P (space group Cmce; measured enthalpies usually start from red P or else from white P, which lies higher) and trigonal Se (space group P3_121)."}, {"methods": ["AM05", "BLYP", "revPBE", "RPBE", "B3LYP"], "note": "Its relaxation moved far from the starting structure, so its bonding may differ from the real crystal's."}]}}